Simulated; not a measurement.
{"formula": "CoRhIr2", "space_group": "I-4m2", "property": "orbital make-up of the electronic states", "method": {"name": "r²SCAN, with Löwdin's projections of the states", "program": "our DFT code", "known_error": "In our tests on 61 crystals, our DFT code and VASP agreed within 0.05 eV on a centre and 1 point on a share nine times in ten, but another choice of orbitals often changes a share by 10 to 60% of itself, and typically moves a centre by 0.1 eV, or by 0.3 for an early metal's d and 0.7 for a metal's p."}, "notes": ["Our DFT code projects the states on free atoms' orbitals, made orthogonal by Löwdin's method, and our own script averages over energy, so counts and shares are approximate.", "A shell's centre is the mean energy of the middle 80% of its filled states, over all its element's atoms, and its marks are the means around their 10% and 90% points. Its count includes its share of the bonds, so a formally empty shell has one too.", "Energies are from the Fermi level, and states are counted down to −12 eV. A shell may have gaps between its marks, so its centre is a mean and needn't be a level. Weight in a distant band can pull a mark far out, and the centre too.", "Densities of states are of both spins, and are converged to about 5%, except beside narrow peaks and in dips. Those at the Fermi level are averaged over about 0.1 eV, so beside a steep edge they take in its tail.", "The rest of the states lies in shells that aren't named, such as most elements' outer s, or in no orbital, as between the atoms. Most metals' empty p shells aren't projected on, so their neighbours' counts and shares take in part of that weight.", "These states are calculated without spin–orbit coupling, which would split Ir 5d.", "The remaining notes are on the crystal's structure and ground state.", "r²SCAN puts the magnetic metals Cr, Fe and Co too low in energy beside many of their compounds, so one that has been made can seem unstable, most of all where that element is among its competing phases.", "r²SCAN can give a metal moments that are too large, or that the real one lacks, and can choose the wrong order."], "caution": "The crystal's structure or ground state is in some doubt; see the notes after the results.", "values": {"filled_shells": {"Co 3d": {"electrons_per_atom": 7.6, "centre_eV": -2.78, "lower_mark_eV": -5.2, "upper_mark_eV": -0.6}, "Rh 4d": {"electrons_per_atom": 8.2, "centre_eV": -3.31, "lower_mark_eV": -6.1, "upper_mark_eV": -0.8}, "Ir 5d": {"electrons_per_atom": 7.9, "centre_eV": -3.64, "lower_mark_eV": -6.2, "upper_mark_eV": -0.8}}, "states_at_the_fermi_level_per_eV_per_atom": 0.93, "mean_states_per_eV_per_atom_in_ranges_from_the_fermi_level": {"−1.5 to 0 eV": 1.22, "−0.3 to 0 eV": 0.93, "0 to 0.3 eV": 0.81, "0 to 1.5 eV": 1.06}, "shares_at_the_fermi_level_percent": {"Ir 5d": 37, "Co 3d": 34, "Rh 4d": 21, "the rest": 8}, "states_at_the_fermi_level_per_eV_per_atom_of_its_element": {"Co 3d": 1.27, "Rh 4d": 0.79, "Ir 5d": 0.69}}, "structure": {"cell": {"a": 3.782, "c": 7.491}, "sites": [["Co", "2a", 0, 0, 0], ["Rh", "2c", 0, 0.5, 0.25], ["Ir", "2b", 0, 0, 0.5], ["Ir", "2d", 0, 0.5, 0.75]], "relaxed_in": "r²SCAN", "starting_structure": "a calculated one from the Alexandria database"}, "ground_state": {"method": "r²SCAN", "program": "our DFT code", "energy_above_hull_meV_per_atom": 22, "magnetic_order": "antiferromagnetic", "kind_of_order_is_decided_in_this_method": false}, "notes_on_the_results": {"notes": ["Within 1.5 eV of the Fermi level the density of states, per eV and atom and averaged over about 0.1 eV, is highest (1.44) at −1.30 eV. Within 1.5 eV of the Fermi level it is lowest (0.63) at the upper end of that range.", "The remaining notes are on the crystal's structure and ground state.", "The magnetic order is undecided, since the lowest states are too close to rank with confidence.", "In its magnetic order, a distortion shifts atoms by up to 0.02 Å, which is averaged out in the structure that is given."]}, "run_times": {"this_property": ["Our DFT code, r²SCAN single point with density of states (16 atoms, 300 k-points, 1,805-point k-mesh for the density of states, spin-polarised): 10 min on 16 vCPUs (AMD EPYC)."]}}